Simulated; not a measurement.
{"formula": "ZrCu6Al6", "space_group": "Immm", "property": "orbital make-up of the electronic states", "method": {"name": "r²SCAN, with Löwdin's projections of the states", "program": "our DFT code", "known_error": "In our tests on 61 crystals, our DFT code and VASP agreed within 0.05 eV on a centre and 1 point on a share nine times in ten, but another choice of orbitals often changes a share by 10 to 60% of itself, and typically moves a centre by 0.1 eV, or by 0.3 for an early metal's d and 0.7 for a metal's p."}, "notes": ["Our DFT code projects the states on free atoms' orbitals, made orthogonal by Löwdin's method, and our own script averages over energy, so counts and shares are approximate.", "A shell's centre is the mean energy of the middle 80% of its filled states, over all its element's atoms, and its marks are the means around their 10% and 90% points. Its count includes its share of the bonds, so a formally empty shell has one too.", "Energies are from the Fermi level, and states are counted down to −12 eV, or −17 for Zr 4d and Al 3p. A shell may have gaps between its marks, so its centre is a mean and needn't be a level. Weight in a distant band can pull a mark far out, and the centre too.", "Densities of states are of both spins, and are converged to about 5%, except beside narrow peaks and in dips. Those at the Fermi level are averaged over about 0.1 eV, so beside a steep edge they take in its tail.", "The rest of the states lies in shells that aren't named, such as most elements' outer s, or in no orbital, as between the atoms. Most metals' empty p shells aren't projected on, so their neighbours' counts and shares take in part of that weight."], "structure": {"cell": {"a": 5.012, "b": 8.417, "c": 8.516}, "sites": [["Zr", "2a", 0, 0, 0], ["Cu", "4h", 0, 0.2653, 0.5], ["Cu", "8k", 0.25, 0.25, 0.25], ["Al", "4g", 0, 0.3434, 0], ["Al", "4i", 0, 0, 0.3444], ["Al", "4j", 0.5, 0, 0.1874]], "relaxed_in": "r²SCAN", "starting_structure": "a calculated one, made by putting other elements into a structure from the Materials Project or the Crystallography Open Database and relaxing it with the learned potential PET-OMat"}, "values": {"filled_shells": {"Zr 4d": {"electrons_per_atom": 3.4, "centre_eV": -2.18, "lower_mark_eV": -5.8, "upper_mark_eV": -0.3}, "Cu 3d": {"electrons_per_atom": 9.7, "centre_eV": -3.87, "lower_mark_eV": -5.1, "upper_mark_eV": -2.6}, "Al 3p": {"electrons_per_atom": 2.5, "centre_eV": -3.96, "lower_mark_eV": -8.1, "upper_mark_eV": -0.9}}, "states_at_the_fermi_level_per_eV_per_atom": 0.33, "mean_states_per_eV_per_atom_in_ranges_from_the_fermi_level": {"−1.5 to 0 eV": 0.37, "−0.3 to 0 eV": 0.28, "0 to 0.3 eV": 0.3, "0 to 1.5 eV": 0.26}, "shares_at_the_fermi_level_percent": {"Al 3p": 37, "Zr 4d": 32, "Cu 3d": 13, "the rest": 19}, "states_at_the_fermi_level_per_eV_per_atom_of_its_element": {"Zr 4d": 1.36, "Cu 3d": 0.091, "Al 3p": 0.26}}, "ground_state": {"method": "r²SCAN", "program": "our DFT code", "energy_above_hull_meV_per_atom": 0, "magnetic_order": "none"}, "notes_on_the_results": {"notes": ["Within 1.5 eV of the Fermi level the density of states, per eV and atom and averaged over about 0.1 eV, is highest (0.59) at the lower end of that range. Within 1.5 eV of the Fermi level it is lowest (0.20) at +0.50 eV."]}, "run_times": {"this_property": ["Our DFT code, r²SCAN single point with density of states (13 atoms, 8×8×8 k-mesh, 15×15×15 k-mesh for the density of states): 46 s on 16 vCPUs (AMD EPYC)."]}}